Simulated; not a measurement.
{"formula": "RbCu2VS4", "space_group": "Ama2", "property": "relaxed structure and ground state", "method": {"name": "r²SCAN+rVV10", "program": "dft", "in_general": "The crystal is relaxed with density functional theory in a plane-wave PAW code, using r²SCAN+rVV10, with spin. That is r²SCAN, a meta-GGA functional, with the nonlocal rVV10 term for dispersion forces. DFT starts from a learned potential's guess (PET-MAD or PET-OMat) where that lies near the starting structure, and from the starting structure too where the guess goes far. A few collinear magnetic orders are tried wherever a moment survives, and the relaxation keeps the starting symmetry unless such an order lowers it. All this is at 0 K, for perfectly ordered crystals, without zero-point energy, spin–orbit coupling or a Hubbard U."}, "structure": {"cell": {"a": 7.301, "b": 18.083, "c": 5.365}, "sites": [["Rb", "4b", 0.25, 0.1823, 0], ["Cu", "4a", 0, 0, 0.2663], ["Cu", "4b", 0.25, 0.3943, 0.2474], ["V", "4b", 0.25, 0.3916, 0.7478], ["S", "4b", 0.25, 0.2958, 0.51], ["S", "4b", 0.25, 0.4926, 0.5128], ["S", "8c", 0.0061, 0.3924, 0.9837]], "relaxed_in": "r²SCAN+rVV10", "starting_structure": "a measured one from the Crystallography Open Database", "before_relaxation": {"space_group": "Ama2", "cell": {"a": 7.382, "b": 18.187, "c": 5.413}, "sites": [["Rb", "4b", 0.25, 0.1822, 0], ["Cu", "4a", 0, 0, 0.2703], ["Cu", "4b", 0.25, 0.3943, 0.2479], ["V", "4b", 0.25, 0.3911, 0.7486], ["S", "4b", 0.25, 0.296, 0.5118], ["S", "4b", 0.25, 0.4924, 0.5159], ["S", "8c", 0.0076, 0.3908, 0.9807]]}}, "values": {"volume_Å3_per_atom": 22.14, "density_g_per_cm3": 3.67, "formation_energy_eV_per_atom": -0.975, "cohesive_energy_eV_per_atom": 4.27, "band_gap_eV": 1.26, "least_direct_gap_eV": 1.39, "magnetic_order": "none"}, "measured": ["Measured at an unlisted temperature: a = 7.382 Å, b = 18.187 Å and c = 5.413 Å (Tillinski et al., Acta Crystallographica C, 2001; COD 2011900). The relaxed volume is 2.5% smaller. In the measured cell, the relaxed fractional coordinates put every atom within 0.04 Å of its measured place."], "notes_on_the_results": {"notes": ["Relaxed RbCu₂VS₄: space group Ama2, 16 atoms in the primitive cell, 22.14 Å³ per atom, 3.67 g/cm³", "Neighbours: Rb has 9 S at 3.33 to 3.67 Å [2 more S at 4.20 Å]. Cu1 and Cu2 have 4 S at 2.27 to 2.28 Å and 2 V at 2.68 to 2.69 Å [CuS₄ tetrahedron, angles 103 to 118°]. V has 4 S (1 at 2.15, 2 at 2.18 and 1 at 2.22 Å) and 4 Cu (3 at 2.68 and 1 at 2.69 Å) [VS₄ tetrahedron]. S1 has 1 V at 2.15 Å, 1 Cu at 2.27 Å (V–S–Cu 75°) and 4 Rb (1 at 3.33, 1 at 3.42 and 2 at 3.67 Å). S2 has 1 V at 2.22 Å, 3 Cu at 2.28 Å and 1 Rb at 3.43 Å. S3 has 1 V at 2.18 Å, 2 Cu at 2.27 Å and 2 Rb at 3.47 and 3.60 Å. The shortest Cu–Cu distance is 3.65 Å.", "Formation energy: −0.975 eV per atom, from bcc Rb (space group Im-3m), fcc Cu (space group Fm-3m), bcc V (space group Im-3m) and orthorhombic S₈ (space group Fddd).", "Magnetism: no moments survive from a start with parallel spins.", "Band gap (r²SCAN+rVV10): 1.26 eV, indirect, from the zone-boundary point k = (0, 0.5, 0.5) to Γ. The least direct gap is 1.39 eV, at the zone-boundary point k = (0, 0.5, 0.5). Here k is in the reciprocal axes of the conventional cell."]}, "run_times": {"this_calculation": ["r²SCAN+rVV10 single point (16 atoms, 36 k-points, spin-polarised): 32 s on 4 vCPUs (Intel Xeon).", "r²SCAN+rVV10 single point (16 atoms, 135 k-points): 8 s on 16 vCPUs (AMD EPYC).", "r²SCAN+rVV10 relaxation (16 atoms, 36 k-points, 5 steps): 17 s on 16 vCPUs (AMD EPYC).", "r²SCAN+rVV10 single point with band energies, 2 runs (16 atoms, 36 k-points): 27 s (bands at 37 k-points) and 40 s (bands at 63 k-points) on 16 vCPUs (Intel Xeon).", "r²SCAN+rVV10 single point with band energies (16 atoms, 36 k-points, bands at 7 k-points): 23 s on 4 vCPUs (Intel Xeon).", "Together these used 28 vCPU-minutes."]}}